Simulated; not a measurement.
{"subject": "Diffusion of one Mo adatom on W(110) with Si in a quarter of its top layer", "series": ["Adatoms on W(110) with Si in a quarter of its top layer, in which the adatom changes", "Mo adatoms on W(110), with a solute in a quarter of its top layer, in which the solute changes"], "substrate": "The cell has W₆₀Si₄ and one adatom, in 10.95 × 10.95 Å at 109°, and is 22.2 Å high. It was cut from the bcc crystal (a = 3.162 Å in r²SCAN+rVV10), with close-packed rows along x, and its lowest 32 atoms are held. The added element's arrangement is a chosen model, p(2×2), and wasn't compared with others, such as mixed, clustered or misfitted ones. The clean slab was relaxed in each semilocal method, also from one random shake, which found nothing lower by over 0.02 eV. No other reconstruction was tried, whatever the real face does.", "method": {"r²SCAN+rVV10": "Plane-wave PAW in the DFT code, with a cutoff of 450 eV (the middle of a smooth one), 3 × 3 k-points centred on Γ, Gaussian smearing of 0.15 eV extrapolated to zero, and a dipole correction. Spin is collinear, with a free moment. Each site and saddle is converged to 0.03 eV/Å on DFT's own forces, and each saddle's DFT curvature along its path is negative or nearly zero, unless a doubt says otherwise. Forces had an SCF tolerance of 1e-6 eV an atom, which is looser than the default. Each energy had the default, and the program's search for lower electronic states.", "PBEsol": "Converged in the same way at its own lattice constant (-0.2%), with a cutoff of 420 eV. Its points began at r²SCAN+rVV10's, and it had no search of its own for other sites or paths.", "RPBE": "Converged in the same way at its own lattice constant (+1.1%), with a cutoff of 420 eV. Its points began at r²SCAN+rVV10's, and it had no search of its own for other sites or paths.", "search": "The learned potential PET-MAD-S v1.6.0 and then PET-OMat-S v1.0.0, corrected to this case's 27 r²SCAN+rVV10 points, proposed the structures. From 14 unlike places it found 2 sites and traced 5 paths between sites, and 5 exchanges with one surface atom, of which DFT followed the lowest if it came within about 0.6 eV of the hops. Every energy here is DFT's, but which sites a saddle joins, and the stability of each point in other directions, rest on that corrected potential.", "left_out": "The energies have no zero-point or thermal part, and no spin–orbit coupling. The cell is neutral, and the surface has no defects but those named."}, "known_errors": ["No measurement on a strained, capped, alloyed or partly covered metal was compared. Against 87 measured barriers on flat faces, mostly of metals, r²SCAN+rVV10's median error is 26% (0.08 eV), more often too high than too low, which misses our mark of 20%. Between cases that share an adatom or a substrate and differ by over 0.1 eV, it has the right order in 169 of 186 pairs, with a mean error of 47% of the mean difference. The measurements have errors too, and those of different laboratories sometimes differ severalfold. On the 67 that all three have, the median errors are 25% in r²SCAN+rVV10, 26% in PBEsol and 19% in RPBE.", "Against 26 measured adsorption energies of metal atoms, nearly all on metals, r²SCAN+rVV10's median error is 26% (0.53 eV; always guessing the measured median gives 15%), and it binds too strongly in 21. That misses our mark of 10%.", "A harder search from other starts, begun on another potential, was made for 24 random cases of this sort. It changed none of 31 barriers by over 0.03 eV, and 2 more had a value in only one of the searches. Rearranged structures are only met by chance, and it met one over 0.1 eV below the usual search's lowest in 1 of those cases. In one its lowest site was 1.6 eV (20%) higher.", "In 15 random cases on flat metals, two more layers with a finer k-mesh and more vacuum changed barriers by a mean of 0.01 eV (2% of their mean size) and at most 0.03 eV, and adsorption energies by a mean of 0.04 eV (1% or less of their mean size) and at most 0.14 eV. In 1 case the larger cell gave no barrier. In one more the two cells' lowest sites were unlike structures, 2.8 eV apart.", "In 11 random cases on flat metals, a wider cell changed barriers by a mean of 0.01 eV (3% of their mean size) and at most 0.07 eV, and adsorption energies by a mean of 0.04 eV (1% of their mean size) and at most 0.11 eV. In one more the two cells' lowest sites were unlike structures, 1.1 eV apart."], "meanings": "An adsorption energy is from the clean slab and the free atom, and is negative where the atom binds. A barrier for hopping is the highest saddle on the lowest route that was found from the adatom's lowest site to a copy of it, less that site's energy. A structure counts as rearranged, and not as a site, if an atom of the slab has left its place, or if the adatom lies over 2 Å below where it would touch the slab from above (by covalent radii). In an exchange the adatom takes a surface atom's place, and that atom becomes the adatom. Its barrier also counts from the lowest site.", "energies_eV": {"barrier for hopping, in the easiest direction": {"r²SCAN+rVV10": 1.218, "PBEsol": 1.192, "RPBE": 1.12}, "barrier for exchange with a surface atom": {"r²SCAN+rVV10": 0.64, "PBEsol": 0.626, "RPBE": 0.557}, "adsorption energy": {"r²SCAN+rVV10": -4.839, "PBEsol": -5.905, "RPBE": -4.706}, "energy after an exchange, from the adatom's lowest site": {"r²SCAN+rVV10": -1.391}}, "agreement_between_methods": ["The barrier for hopping spans 0.098 eV among these 3 methods, or 8% of their mean size.", "The adsorption energy spans 1.199 eV among these 3 methods, or 23% of their mean size.", "Of the easiest hop and exchange, exchange is lower in r²SCAN+rVV10, PBEsol and RPBE.", "They agree on the sign of each energy that more than one of them gives."], "rates_per_second": {"about": "At 25, 100, 250 and 400 °C, for crossing one copy of that saddle from the site that its barrier counts from, by transition-state theory with no tunnelling or recrossing. Every method takes r²SCAN+rVV10's prefactors, which treat the adatom alone, on a held slab, as a quantum harmonic oscillator. The prefactors haven't been checked against measurements, and an error of 0.1 eV in a barrier changes a rate 49-fold at 25 °C and 5.6-fold at 400 °C.", "hopping, in the easiest direction": {"prefactor": "4.8e12, 4.7e12, 4.7e12, 4.7e12 (from vibrations of 3.7, 5.3 and 6.3 THz at the site, and 4.0 and 6.7 THz across the saddle)", "r²SCAN+rVV10": "1.2e-8, 1.7e-4, 8.6e0, 3.5e3", "PBEsol": "3.4e-8, 3.8e-4, 1.5e1, 5.6e3", "RPBE": "5.6e-7, 3.5e-3, 7.6e1, 1.9e4", "fastest_over_slowest": "45, 21, 8.8, 5.4"}, "exchange with a surface atom": {"prefactor": "4.8e12, 4.7e12, 4.7e12, 4.7e12 (assumed to be that for hopping in the easiest direction, so these rates may be tenfold off or more)", "r²SCAN+rVV10": "7.2e1, 1.1e4, 3.2e6, 7.5e7", "PBEsol": "1.2e2, 1.7e4, 4.4e6, 9.6e7", "RPBE": "1.8e3, 1.4e5, 2.0e7, 3.2e8", "fastest_over_slowest": "25, 13, 6.3, 4.2"}}, "routes_in_r²SCAN+rVV10": {"barrier for hopping, in the easiest direction": "Routes of this height span the whole plane. On the corrected potential one of them has 2 moves, of 3.1 and 2.4 Å, and advances by (1.8, -5.2) Å.", "barrier for exchange with a surface atom": "On the corrected potential the Si atom that is pushed out ends 3.0 Å from where the adatom was."}, "sites_and_saddles_in_r²SCAN+rVV10": {"lowest site": {"place": "a long bridge (the lattice's own site)", "nearest_neighbours_A": "1 Si at 2.39, 1 W at 2.45, 2 W at 2.60", "height_over_the_clean_slab's_outermost_atom_A": 1.44, "most_displaced_atom_of_the_slab": "Si, by 0.42 Å", "adatom's_Bader_charge_e": -0.17, "adatom's_Hirshfeld_moment_muB": 0.0, "change_in_the_work_function_eV": -0.42, "atoms_around_the_adatom_A": "Mo 0.00 0.00 0.00; Si 1.08 1.53 -1.48; W -1.13 -1.59 -1.48; W 1.66 -1.39 -1.43; W -1.87 1.10 -1.43; W -0.07 -0.10 -3.60; W 3.71 1.23 -1.50; W -0.08 3.91 -1.50"}, "saddle of the hop": {"energy_over_the_lowest_site_eV": 1.218, "place": "a short bridge", "nearest_neighbours_A": "2 W at 2.38", "height_over_the_clean_slab's_outermost_atom_A": 1.84, "most_displaced_atom_of_the_slab": "W, by 0.16 Å", "adatom's_Bader_charge_e": 0.03, "adatom's_Hirshfeld_moment_muB": 0.59, "cell's_moment_muB": 0.58, "change_in_the_work_function_eV": -0.49, "adatom's_rough_share_of_the_motion_along_the_path": 0.92, "atoms_around_the_adatom_A": "Mo 0.00 0.00 0.00; W 0.55 -1.40 -1.84; W -0.30 1.36 -1.93; Si -2.17 -1.44 -1.83; W 2.37 1.15 -1.83; W -3.02 1.16 -1.87; Si 3.32 -1.43 -1.85"}, "saddle of the exchange": {"energy_over_the_lowest_site_eV": 0.64, "nearest_neighbours_A": "1 Si at 2.40, 1 W at 2.52, 2 W at 2.56", "height_over_the_clean_slab's_outermost_atom_A": 1.03, "most_displaced_atom_of_the_slab": "Si, by 1.52 Å, with its neighbours 1 Mo at 2.40, 1 W at 2.40, 2 W at 2.50 Å", "adatom's_Bader_charge_e": -0.05, "adatom's_Hirshfeld_moment_muB": 0.65, "cell's_moment_muB": 0.74, "change_in_the_work_function_eV": -0.16, "adatom's_rough_share_of_the_motion_along_the_path": 0.42, "atoms_around_the_adatom_A": "Mo 0.00 0.00 0.00; Si 1.38 1.96 -0.17; W -1.31 -1.86 -1.09; W -2.16 0.85 -1.08; W 1.52 -1.76 -1.08; W -0.25 -0.35 -3.15; W 3.50 0.96 -1.06; W -0.25 3.62 -1.06; W -1.11 2.20 -3.21; W 2.45 -0.31 -3.21"}, "end of the exchange": {"energy_over_the_lowest_site_eV": -1.391, "nearest_neighbours_A": "1 Si at 2.40, 1 W at 2.65, 1 W at 2.73, 2 W at 2.74, 2 W at 2.81, 2 W at 3.10, 1 W at 3.11", "height_over_the_clean_slab's_outermost_atom_A": -0.03, "most_displaced_atom_of_the_slab": "Si, by 2.32 Å, with its neighbours 1 Mo at 2.40, 1 W at 2.44, 2 W at 2.79 Å", "place": "in the place of the atom that it pushed out", "adatom's_Bader_charge_e": 0.11, "adatom's_Hirshfeld_moment_muB": 0.0, "change_in_the_work_function_eV": 0.03, "atoms_around_the_adatom_A": "Mo 0.00 0.00 0.00; Si 0.97 1.37 1.72; W -0.87 -1.23 -2.19; W 0.97 1.37 -2.16; W 0.97 -2.56 -0.05; W -2.74 0.06 -0.04; W 2.80 0.12 0.03; W -0.82 2.68 0.03; W -1.75 1.35 -2.17; W 1.86 -1.20 -2.17; W -1.79 -2.53 -0.07; W 1.96 2.77 -0.01"}, "other site 1": {"energy_over_the_lowest_site_eV": 0.291, "place": "0.3 Å from a long bridge (the lattice's own site)", "nearest_neighbours_A": "2 W at 2.41", "height_over_the_clean_slab's_outermost_atom_A": 1.71, "most_displaced_atom_of_the_slab": "Si, by 0.11 Å", "adatom's_Bader_charge_e": -0.03, "adatom's_Hirshfeld_moment_muB": 0.0, "change_in_the_work_function_eV": -0.53, "atoms_around_the_adatom_A": "Mo 0.00 0.00 0.00; W 0.65 1.53 -1.74; W -1.23 -1.12 -1.74; Si 1.60 -1.13 -1.62; W -2.09 1.48 -1.73; W -0.25 0.17 -3.92; W -0.27 -3.70 -1.80; W 3.40 1.49 -1.80"}}, "clean_surface": {"work_function_eV": {"r²SCAN+rVV10": 4.8, "PBEsol": 4.79, "RPBE": 4.53}, "top_layer's_d_band_centre_from_the_Fermi_level_eV": {"r²SCAN+rVV10": {"W": -0.06}}}, "free_atom": {"moment_muB": {"r²SCAN+rVV10": 6.0, "PBEsol": 6.0, "RPBE": 6.0}}, "run_times": ["r²SCAN+rVV10 relaxation of a bulk metal in the DFT code (1 atoms): 9 s on 8 vCPUs (AMD EPYC).", "r²SCAN+rVV10 relaxation of a clean slab (64 atoms): 349 s on 16 vCPUs (AMD EPYC).", "search for sites and paths on the learned potential PET-MAD-S v1.6.0 (65 atoms): 256 s on 8 vCPUs (Intel Xeon).", "r²SCAN+rVV10 single points that steer the search in the DFT code, 8 runs (65 atoms): 183 to 876 s each on 16 vCPUs (AMD EPYC, Intel Xeon).", "search for sites and paths on the learned potential PET-OMat-S v1.0.0, corrected to the DFT points so far, 3 runs (65 atoms): 173 to 385 s each on 8 vCPUs (AMD EPYC, Intel Xeon).", "r²SCAN+rVV10 points that settle a minimum, and its search for lower states, in the DFT code, 3 runs (65 atoms): 497 to 792 s each on 16 vCPUs (AMD EPYC, Intel Xeon 6975P-C).", "r²SCAN+rVV10 points that settle a saddle, and its search for lower states, in the DFT code, 2 runs (65 atoms): 772 to 914 s each on 16 vCPUs (AMD EPYC, Intel Xeon 6975P-C).", "r²SCAN+rVV10 single point of a clean slab, with the search for lower states, in the DFT code (64 atoms): 368 s on 16 vCPUs (AMD EPYC).", "r²SCAN+rVV10 states of a free atom in the DFT code (1 atoms): 25 s on 8 vCPUs (AMD EPYC).", "r²SCAN+rVV10 single points for the adatom's vibrations in the DFT code, 2 runs (65 atoms): 314 to 714 s each on 16 vCPUs (AMD EPYC).", "PBEsol relaxation of a bulk metal in the DFT code (1 atoms): 8 s on 8 vCPUs (AMD EPYC).", "PBEsol relaxation of a clean slab, 2 runs (64 atoms): 54 to 371 s each on 16 vCPUs (AMD EPYC, Intel Xeon).", "PBEsol single point of a clean slab, with the search for lower states, in the DFT code (64 atoms): 468 s on 16 vCPUs (Intel Xeon).", "PBEsol states of a free atom in the DFT code (1 atoms): 10 s on 8 vCPUs (AMD EPYC).", "PBEsol points that settle a minimum, and its search for lower states, in the DFT code, 2 runs (65 atoms): 416 to 1,054 s each on 16 vCPUs (AMD EPYC, Intel Xeon).", "PBEsol points that settle a saddle, and its search for lower states, in the DFT code, 2 runs (65 atoms): 627 to 883 s each on 16 vCPUs (AMD EPYC 9755, Intel Xeon).", "RPBE relaxation of a bulk metal in the DFT code (1 atoms): 7 s on 8 vCPUs (AMD EPYC).", "RPBE relaxation of a clean slab, 2 runs (64 atoms): 58 to 316 s each on 16 vCPUs (Intel Xeon).", "RPBE single point of a clean slab, with the search for lower states, in the DFT code (64 atoms): 621 s on 16 vCPUs (Intel Xeon).", "RPBE states of a free atom in the DFT code (1 atoms): 9 s on 8 vCPUs (AMD EPYC).", "RPBE points that settle a minimum, and its search for lower states, in the DFT code, 2 runs (65 atoms): 456 to 1,020 s each on 16 vCPUs (AMD EPYC 9755, Intel Xeon).", "RPBE points that settle a saddle, and its search for lower states, in the DFT code, 2 runs (65 atoms): 502 to 622 s each on 16 vCPUs (AMD EPYC)."]}